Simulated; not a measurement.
{"formula": "Tl2PdF6", "space_group": "P-3m1", "property": "refractive index and optical absorption", "method": {"name": "r²SCAN by independent particles, moved to HSE06's gap, without excitons, local fields, phonons or spin–orbit coupling", "program": "dft", "known_error": "In our tests on 54 crystals with direct gaps over 1.2 eV, it missed the refractive index measured below the gap by 3% on average, while Abbe numbers were about a quarter too high, and absorption near the edge was often only half the measured."}, "notes": ["If p, d or f levels of Tl form a band edge, spin–orbit coupling mixes them, which can brighten a weak or forbidden transition, though not one that parity forbids.", "If this gap lies between the filled and the empty d levels of Pd, excitations within that shell can absorb light far below it.", "The onsets share the error of HSE06's gap. We have no test on such crystals, and in our tests on nine compounds of Pd, Pt or Ir without moments, none an oxide, fluoride or chloride, HSE06 missed the measured gap by 0.3 eV on average, either way.", "In our tests on five halides of Tl or Pb, HSE06's gap with the coupling was 0.4 to 1.0 eV narrower than the measured one.", "Coordinates of k are in the reciprocal axes of the conventional cell.", "The remaining notes are on the crystal's structure and ground state.", "In our tests on compounds of Rh, Ir, Pd, Pt or Au with oxygen or a halogen, the gap in r²SCAN was typically 30 to 50% narrower than HSE06's, which may itself be too wide."], "structure": {"cell": {"a": 5.898, "c": 4.752}, "sites": [["Tl", "2d", "1/3", "2/3", 0.3003], ["Pd", "1a", 0, 0, 0], ["F", "6i", 0.1576, 0.8424, 0.7776]], "relaxed_in": "r²SCAN", "starting_structure": "a calculated one from the Open Quantum Materials Database"}, "values": {"refractive_index_at_long_wavelengths": 2.03, "electronic_permittivity": 4.13, "refractive_index_at_589_nm": 2.16, "refractive_index_at_589_nm_by_polarisation": {"across c": 2.13, "along c": 2.23}, "birefringence_at_long_wavelengths": 0.044, "birefringence_at_589_nm": 0.1, "abbe_number": 8.0, "onset_of_direct_absorption_at_1_per_μm_eV": 3.13, "onset_above_band_gap_eV": 0.06, "onset_of_direct_absorption_at_10_per_μm_eV": 3.16, "direct_absorption_at_589_nm_per_μm": 0, "efficiency_of_an_ideal_solar_cell_0.5_μm_thick_by_direct_absorption_percent": 3.1}, "ground_state": {"method": "r²SCAN", "program": "dft", "energy_above_hull_meV_per_atom": 15, "magnetic_order": "none"}, "notes_on_the_results": {"notes": ["Every transition is moved up by 1.02 eV, which makes the least direct gap 3.13 eV, as in HSE06. The band gap in HSE06 is 3.07 eV, and without phonons nothing is absorbed between the two.", "The transition across r²SCAN's least direct gap, at a point near k = (0.5, 0, 0.33), is weak: its Kane energy 2|p|²/m is 0.35 eV, as a mean over polarisations (0.02 across c and 1.0 along c). No transition at that point up to 3.0 eV higher has a mean Kane energy of 1 eV. But absorption is strong just above that gap, so the transition across the least direct gap doesn't describe the edge.", "The polarisations' onsets lie close together: their spread, from where one reaches 1 per μm to where all do, is 0.02 eV.", "Up to 10 eV, the mean ε₂, smoothed by 0.1 eV, has 5 peaks, of which the lowest in energy and the most prominent are 5.4 at 3.4 eV, 3.4 at 5.9 eV, 8.0 at 7.0 eV and 3.4 at 8.6 eV.", "Sunlight (AM1.5G) offers 1.5 mA/cm² above the band gap of 3.07 eV, of which a film 500 nm thick on a mirror, with no reflection at its front, absorbs 1.2 by direct transitions. With only the radiative loss of a perfect absorber with that gap, a film's efficiency would be 3.1%."]}, "run_times": {"this_property": ["HSE06 single point with band energies (9 atoms, 80 k-points, bands at 6 k-points): 24 s on 16 vCPUs (Intel Xeon).", "r²SCAN single point with independent-particle optics (9 atoms, 150 k-points, 78 bands, k·p interpolation between the k-points): 38 s on 4 vCPUs (Intel Xeon).", "r²SCAN single point with independent-particle optics (9 atoms, 150 k-points, 1 k-point for the optics, 19 empty bands): 12 s on 4 vCPUs (Intel Xeon).", "Together these used 9.7 vCPU-minutes."]}}